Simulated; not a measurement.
{"formula": "Fe3Rh12Ga", "space_group": "P4/mmm", "property": "plasma frequency and Fermi velocity", "method": {"name": "r²SCAN", "program": "The DFT code and BoltzTraP2 26.3.1", "known_error": "In our tests on 28 metals, its plasma frequencies missed the measured ones by 13% in the median and were mostly too high, most of all in the magnets Fe and FeSn, at 1.7 and 2.6 times the measured."}, "notes": ["BoltzTraP2 interpolated the bands from 4075 irreducible k-points. The sums over the Fermi surface are at 300 K, without spin–orbit coupling. The plasma frequency is Drude's, unscreened. All electrons are taken to have one mean free path λ, which isn't calculated. Correlations that make electrons heavier are left out.", "These are the figures of the magnetic order that is given, and can change much with that order.", "The remaining notes are on the crystal's structure and ground state.", "r²SCAN puts the magnetic metals Cr, Fe and Co too low in energy beside many of their compounds, so one that has been made can seem unstable, most of all where that element is among its competing phases.", "r²SCAN can give a metal moments that are too large, or that the real one lacks, and can choose the wrong order."], "values": {"plasma_frequency_eV": 4.18, "rms_fermi_velocity_1e5_m_per_s": 3.4, "resistivity_times_mean_free_path_1e-16_ohm_m2": 10.8, "lowest_plasma_frequency_eV": 3.57, "highest_plasma_frequency_eV": 4.45, "resistivity_times_mean_free_path_along_best_axis_1e-16_ohm_m2": 9.77, "resistivity_times_mean_free_path_along_worst_axis_1e-16_ohm_m2": 13.8, "spin_polarisation_of_current_percent": 4}, "structure": {"cell": {"a": 3.791, "c": 15.067}, "sites": [["Fe", "1a", 0, 0, 0], ["Fe", "2g", 0, 0, 0.2519], ["Rh", "1c", 0.5, 0.5, 0], ["Rh", "1d", 0.5, 0.5, 0.5], ["Rh", "2h", 0.5, 0.5, 0.2481], ["Rh", "4i", 0, 0.5, 0.1244], ["Rh", "4i", 0, 0.5, 0.3727], ["Ga", "1b", 0, 0, 0.5]], "relaxed_in": "r²SCAN", "starting_structure": "a calculated one from the Alexandria database"}, "ground_state": {"method": "r²SCAN", "program": "dft", "energy_above_hull_meV_per_atom": 47, "magnetic_order": "ferrimagnetic"}, "notes_on_the_results": {"notes": ["The plasma frequency is 4.45 eV in the ab plane and 3.57 along c, with a root mean square of 4.18.", "The resistivity times λ is 9.77 × 10⁻¹⁶ Ω m² in the ab plane and 13.8 along c, with a harmonic mean of 10.8.", "The mean plasma frequency is 3.01 eV for the majority spin and 2.89 eV for the minority spin, which add in squares. In these sums the two spins have 0.42 and 0.36 states per eV and atom, with root-mean-square velocities of 3.35 and 3.45 × 10⁵ m/s. With one relaxation time, the current's spin polarisation is 4%, in favour of the majority spin."]}, "run_times": {"this_property": ["r²SCAN single point with band energies, 36 runs (16 atoms, 1,296 k-points, spin-polarised): from 55 s (bands at 160 k-points) to 2.9 min (bands at 291 k-points) on 16 vCPUs, summing to 65 min.", "BoltzTraP2, band interpolation and Boltzmann transport, 5 runs (16 atoms): from 4 s (36 bands, 45 irreducible k-points) to 31 s (38 bands, 1,586 irreducible k-points) on 4 vCPUs (AMD EPYC), summing to 57 s.", "BoltzTraP2, band interpolation and Boltzmann transport (16 atoms, 38 bands, 4,075 irreducible k-points): 2.6 min on 32 vCPUs (AMD EPYC).", "Together these used 19 vCPU-hours."]}}